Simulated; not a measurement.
{"formula": "Cs2Sr3I8", "space_group": "C2/m", "property": "electric field gradients and quadrupole couplings", "method": {"name": "r²SCAN+rVV10", "program": "dft", "known_error": "In our tests on 74 crystals, 83 quadrupole couplings of various elements lay typically 10% from the measured ones, and within 25% four times in five, though small ones can be far off."}, "notes": ["The gradients are for atoms at rest. Vzz is the tensor's principal value of largest size. A coupling is the size of eQVzz/h, for the isotope's tabulated quadrupole moment Q (Stone, IAEA, INDC(NDS)-0833, 2021). A site's number counts its element's sites in the structure's order.", "Spin–orbit coupling is left out, which can move the gradients at and beside I. In our tests it moved some heavy elements' by next to nothing, and Bi's in Bi₂Se₃ by over half.", "The remaining notes are on the crystal's structure and ground state.", "The gap of a halide in r²SCAN+rVV10 is typically 25 to 35% too narrow, by our tests.", "With spin–orbit coupling a gap in r²SCAN+rVV10 is usually too narrow, so it needn't be nearer the real one than the gap without."], "values": {"sites": {"Cs": {"Vzz_1e21_V_per_m2": -3.91, "asymmetry": 0.18, "isotope": "133Cs", "quadrupole_coupling_size_MHz": 0.325, "highest_NQR_line_MHz": 0.069}, "Sr1": {"Vzz_1e21_V_per_m2": 2.54, "asymmetry": 0.3, "isotope": "87Sr", "quadrupole_coupling_size_MHz": 18.8, "highest_NQR_line_MHz": 3.1}, "Sr2": {"Vzz_1e21_V_per_m2": 1.13, "asymmetry": 0.6, "isotope": "87Sr", "quadrupole_coupling_size_MHz": 8.32, "highest_NQR_line_MHz": 1.35}, "I1": {"Vzz_1e21_V_per_m2": -2.59, "asymmetry": 0.06, "Vzz_axis": "along a", "isotope": "127I", "quadrupole_coupling_size_MHz": 43.1, "highest_NQR_line_MHz": 12.9}, "I2": {"Vzz_1e21_V_per_m2": -10.0, "asymmetry": 0.05, "Vzz_axis": "at 89° to its shortest bond (to Sr)", "isotope": "127I", "quadrupole_coupling_size_MHz": 167, "highest_NQR_line_MHz": 50.1}, "I3": {"Vzz_1e21_V_per_m2": -7.49, "asymmetry": 0.37, "Vzz_axis": "at 85° to its shortest bond (to Sr)", "isotope": "127I", "quadrupole_coupling_size_MHz": 125, "highest_NQR_line_MHz": 36.4}}}, "structure": {"cell": {"a": 18.334, "b": 9.583, "c": 8.33, "beta": 107.9}, "sites": [["Cs", "4i", 0.2623, 0, 0.8312], ["Sr", "2a", 0, 0, 0], ["Sr", "4h", 0, 0.2588, 0.5], ["I", "4i", 0.1029, 0, 0.403], ["I", "4i", 0.3827, 0, 0.5383], ["I", "8j", 0.1038, 0.2364, 0.8959]], "relaxed_in": "r²SCAN+rVV10", "starting_structure": "a calculated one from the Alexandria database"}, "ground_state": {"method": "r²SCAN+rVV10", "program": "dft", "energy_above_hull_meV_per_atom": 54, "magnetic_order": "none"}, "notes_on_the_results": {"notes": ["By Löwdin's projections, I1's p orbital along the axis of Vzz holds 1.81 electrons, and the two across it 1.79 each on average; I2's p orbital along the axis of Vzz holds 1.86 electrons, and the two across it 1.78 each on average; I3's p orbital along the axis of Vzz holds 1.82 electrons, and the two across it 1.78 each on average. These counts move charge from anions to cations, so they compare only between sites with like neighbours, and to about 0.03 electron. In our tests an imbalance of under 0.2 electron followed the gradient poorly."]}, "run_times": {"this_property": ["r²SCAN+rVV10 single point with electric field gradients (13 atoms, 60 k-points): 32 s on 16 vCPUs (Intel Xeon).", "r²SCAN+rVV10 single point (13 atoms, 60 k-points): 32 s on 16 vCPUs (Intel Xeon).", "Together these used 17 vCPU-minutes."]}}